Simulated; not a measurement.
{"formula": "Y2Si2O7", "space_group": "P2_1/m", "property": "dielectric response", "method": {"name": "r²SCAN perturbation theory, at 0 K", "program": "dft", "known_error": "In our tests against measurements, in r²SCAN, electronic permittivities of main-group and closed-shell compounds were typically 4% too high (65 crystals), and static ones under 20 were 4% off (85, mostly measured at room temperature)."}, "notes": ["The indices and the reflectance, at normal incidence, hold well below the gap and above the vibrations, and the polarisability is by Clausius and Mossotti's relation. A single permittivity is a mean over directions, and the single index and the reflectance follow from the mean electronic permittivity. The principal indices are listed lowest first, and the birefringence is their spread.", "Tensors have x along a and y in the plane of a and b, and a Born tensor is that of the atom at its site's listed position, with a row for each direction of the field. An element's sites are numbered in the structure's order.", "The listed frequencies are harmonic, at Γ and transverse, with each degenerate set given once. Stability away from Γ wasn't calculated.", "The remaining notes are on the crystal's structure and ground state.", "A real form can lie above another if it is made at high pressure or temperature. DFT can also misrank two forms, as r²SCAN puts rutile above anatase, and hcp Co above bcc.", "The gap in r²SCAN is typically 20 to 30% too narrow, by our tests."], "caution": "The crystal's structure or ground state is in some doubt; see the notes after the results.", "values": {"static_permittivity": 9.31, "electronic_permittivity": 3.1, "ionic_permittivity": 6.21, "refractive_index": 1.76, "principal_refractive_indices": [1.754, 1.761, 1.768], "birefringence": 0.014, "reflectance_below_the_gap": 0.076, "electronic_polarisability_Å3_per_formula_unit": 13.9, "static_permittivity_tensor": [[8.84, 0, 0.29], [0, 9.09, 0], [0.29, 0, 9.99]], "electronic_permittivity_tensor": [[3.07, 0, 0], [0, 3.12, 0], [0, 0, 3.1]], "born_charges_e": [{"site": "Y", "mean": 3.8, "tensor": [[3.59, 0.23, 0.14], [-0.16, 3.87, 0.06], [0.14, -0.08, 3.94]]}, {"site": "Si1", "mean": 3.16, "tensor": [[3.21, 0, -0.29], [0, 3.2, 0], [-0.24, 0, 3.07]]}, {"site": "Si2", "mean": 3.27, "tensor": [[3.59, 0, -0.16], [0, 3.22, 0], [-0.19, 0, 3.0]]}, {"site": "O1", "mean": -2.02, "tensor": [[-2.56, 0, 0.46], [0, -2.25, 0], [0.36, 0, -1.25]]}, {"site": "O2", "mean": -1.99, "tensor": [[-2.19, 0, 0.54], [0, -2.35, 0], [0.61, 0, -1.43]]}, {"site": "O3", "mean": -2.04, "tensor": [[-1.68, 0, -0.43], [0, -1.69, 0], [-0.45, 0, -2.76]]}, {"site": "O4", "mean": -2.0, "tensor": [[-1.7, -0.35, 0.02], [-0.54, -1.94, 0.51], [0.15, 0.51, -2.35]]}, {"site": "O5", "mean": -1.99, "tensor": [[-2.08, 0.51, -0.22], [0.64, -1.99, 0.04], [-0.33, 0.18, -1.9]]}], "infrared_active_frequencies_cm-1": [111, 149, 181, 196, 199, 206, 232, 242, 248, 270, 278, 284, 324, 364, 392, 421, 431, 437, 474, 510, 524, 576, 638, 845, 917, 956, 961, 965, 986, 1028], "permittivity_that_each_adds": [0.0, 0.01, 0.31, 0.1, 0.54, 1.26, 0.09, 0.12, 0.72, 0.65, 0.02, 0.73, 0.05, 0.0, 0.0, 0.18, 0.1, 0.14, 0.33, 0.04, 0.06, 0.1, 0.02, 0.14, 0.01, 0.17, 0.03, 0.1, 0.14, 0.03], "other_optical_frequencies_cm-1": [108, 128, 152, 168, 173, 186, 193, 203, 205, 231, 235, 257, 274, 289, 337, 368, 370, 389, 394, 429, 448, 491, 511, 535, 593, 635, 854, 915, 964, 981, 986, 1017, 1051], "highest_polar_longitudinal_frequency_cm-1": 1106}, "measured": ["Measured on Y2Si2O7 (phase not stated): refractive index 1.738 (at 589 nm, middle principal value).", "Measured on Y2Si2O7 (phase not stated): refractive index 1.731 (at 589 nm, least principal value)."], "structure": {"cell": {"a": 5.038, "b": 8.074, "c": 7.342, "beta": 108.82}, "sites": [["Y", "4f", 0.2296, 0.008, 0.2521], ["Si", "2e", 0.1532, 0.25, 0.5731], ["Si", "2e", 0.7131, 0.25, 0.1325], ["O", "2e", 0.428, 0.25, 0.1856], ["O", "2e", 0.9287, 0.25, 0.6871], ["O", "2e", 0.9897, 0.25, 0.3354], ["O", "4f", 0.2173, 0.5847, 0.9664], ["O", "4f", 0.3304, 0.0805, 0.5934]], "relaxed_in": "r²SCAN", "starting_structure": "a calculated one from the Materials Project"}, "ground_state": {"method": "r²SCAN", "program": "dft", "energy_above_hull_meV_per_atom": 6, "magnetic_order": "none"}, "notes_on_the_results": {"notes": ["Of the 6.21 that the ions add to the mean permittivity, 1.26 comes from the vibration at 206 cm⁻¹ (kinetic energy 42% Y, 41% O and 17% Si), 0.73 from that at 284 cm⁻¹ (67% O and 26% Y) and 0.72 from that at 248 cm⁻¹ (73% Y and 24% O). The lowest vibration that adds 0.1 or more is at 181 cm⁻¹ (86% O and 10% Si), and adds 0.31. The polar vibrations' mean frequency, weighted by what each adds and taken over inverse squares, is 256 cm⁻¹.", "The lowest optical vibration's kinetic energy is 86% Y and 11% O, and the highest one's 57% O and 43% Si.", "The structure's symmetry forbids piezoelectricity.", "The remaining notes are on the crystal's structure and ground state.", "The crystal lies 6 meV per atom above another structure of this formula, a measured one (COD 2013549) in space group C2/m."]}, "run_times": {"this_property": ["r²SCAN DFPT Γ-point phonons, permittivity and Born charges with their ground state (22 atoms, 36 k-points, 96-point k-mesh for the field's response in a reduced basis): 7.4 min on 16 vCPUs (Intel Xeon)."]}}